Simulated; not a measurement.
{"material": "amorphous SiO₂/largely crystalline HfO₂ with an oxide layer of 75% Ge and 25% Sc", "family": "dipole layers between amorphous silica and largely crystalline hafnia", "design": {"dopant": "Ge", "codopant": "Sc", "share": 25}, "added_cations_1e14_per_cm2": {"Ge": 5.44, "Sc": 1.81}, "method": "Learned potentials made this structure. NEP89 quenched the two films, and PET-MAD relaxed them, and then, with every mass set to 25 u, melted the middle of the stack at 5000 K, held it at 3200 K for 4.5 ps, cooled it to 1400 K in 9 ps and then to 100 K, and relaxed it. r²SCAN at 500 eV (PAW, Γ point, dipole correction) then relaxed it for up to 12 steps, towards 0.12 eV/Å. Atoms tagged 0 stayed where the potentials put them, and those tagged 2 moved as one body. The undoped stacks' and crystalline oxides' values were calculated beforehand in the DFT code, with the same PAW files. A threshold shift is the vacuum step of a blank, which is the same stack with a layer of HfO₂, less this stack's.", "check_against_measurements": "This method missed its check: for six elements, differences between mean shifts were 0.32 V off, where 0.25 was allowed and predicting no change gives 0.44. That supports a large change's direction, and not its size. The other quantities are unchecked. No measured shift was compared for Ge. Measured with Sc alone, in other stacks: −0.05 V for a whole film of its oxide, with fixed charge taken out (Adachi et al., ECS Transactions 11(4), 157, 2007).", "limits": "There is no silicon channel, gate metal or fixed charge, and the layer was put at the interface by hand. The potentials have no explicit long-range electrostatics. PET-MAD's energies favour large dipoles more than r²SCAN's do, so it probably exaggerates differences between layers. The slab's free faces can set its gap. The melt's height is fixed by an assumed volume for each oxide, which the added thickness mostly repeats.", "note": "This is one small glass. Its step scatters from glass to glass by 0.6 to 1.2 V, depending on the layer, so only the mean of many is a prediction. A state's shares are as the DFT code divides it among the atoms, and another division would give other shares.", "zero_of_the_shifts": "The blank only adds HfO₂ to HfO₂, which should shift nothing, yet its vacuum step lies 0.26 ± 0.05 V from that of the stack with no layer, for an unknown cause. So the zero of these shifts is unsure by about that much, and those from the blank were mostly more negative than the measured ones. This layer's mean shift is negative from the blank and positive from the stack with no layer, so the calculation doesn't show which way it moves a threshold.", "threshold_shift_of_all_cells_V": {"mean": -0.176, "standard_error": 0.079, "cells": 125, "mean_from_the_stack_with_no_layer": 0.093}, "r2SCAN": {"vacuum_step_hafnia_less_silica_eV": -0.66, "slab_gap_eV": 3.441, "highest_filled_state_shares": {"Si": 0.0, "O": 0.95, "Hf": 0.05, "Ge": 0.0, "Sc": 0.0}, "lowest_empty_state_shares": {"Si": 0.03, "O": 0.58, "Hf": 0.11, "Ge": 0.25, "Sc": 0.02}, "threshold_shift_V": -0.884, "largest_force_left_eV_per_angstrom": 0.095, "dopants": {"Ge": {"effective_coordination_number": 4.1, "oxygen_bond_angstrom": 1.777, "share_of_its_oxygens_on_Si": 0.14, "share_of_its_oxygens_on_Hf": 0.64}, "Sc": {"effective_coordination_number": 4.25, "oxygen_bond_angstrom": 2.052, "share_of_its_oxygens_on_Si": 0.4, "share_of_its_oxygens_on_Hf": 0.5}}, "Si_O_Si_bridges": 45, "oxygens_on_one_Si": 6, "O_O_bonds": 0}, "structure_from_the_learned_potentials": {"cell_angstrom": [10.5, 10.5, 29.0], "elements": "Si O Si Si Si O O O O Si O O Si O O O O O Si O O Si O O Si Si O Si O Si O O O O Si O O Si O Si O O O Si Si O Si Si Si O Si O O O Si O O O O O O O O Si O O O O O Si O O Hf O Hf O O O O O O Hf O O O Hf Hf O Hf O O Hf Hf Hf O O Hf O Hf O O Hf Hf Hf O Hf O O O Hf O O Hf Hf Hf O O O O O O Hf O O Hf O O O O O O O O O O Hf O O Hf Hf O O O O O O O O Ge Ge O O O O O O Ge Ge O Ge O Sc O O Sc O Ge", "tags": "00001001110001000001110011011001110110111000011011000011100110111100100022121212221221212222211121112112212222112212212112211122222111111211111111111111111111111111111", "positions_angstrom": [[8.664, 9.329, 6.25], [10.185, 8.838, 6.189], [7.684, 6.596, 6.103], [7.259, 2.282, 8.529], [8.916, 8.314, 11.126], [2.057, 10.131, 6.171], [5.978, 1.662, 7.735], [2.729, 5.929, 11.553], [4.838, 7.611, 11.837], [2.788, 2.361, 9.099], [9.453, 3.037, 5.256], [3.985, 9.291, 7.646], [4.941, 5.082, 6.276], [10.268, 0.136, 9.433], [10.035, 4.465, 7.505], [1.264, 8.725, 8.235], [8.048, 9.364, 7.77], [1.68, 3.224, 8.302], [7.469, 8.053, 8.57], [3.66, 9.857, 12.562], [3.59, 7.339, 9.549], [2.063, 9.812, 12.424], [6.226, 5.941, 5.76], [8.746, 0.332, 5.64], [5.248, 4.374, 9.208], [4.074, 6.529, 10.884], [8.416, 2.32, 7.414], [9.102, 0.67, 10.446], [4.125, 3.224, 9.351], [5.539, 1.998, 6.189], [4.389, 0.881, 5.919], [8.501, 5.142, 13.668], [10.28, 8.074, 10.274], [7.814, 1.298, 9.697], [3.386, 0.126, 6.96], [2.334, 1.827, 10.559], [0.75, 4.883, 10.029], [2.026, 5.938, 6.124], [8.763, 9.897, 11.397], [4.924, 9.249, 11.718], [6.735, 3.69, 9.151], [6.88, 1.986, 5.267], [7.811, 8.13, 5.502], [4.512, 8.522, 8.947], [0.859, 4.606, 8.419], [7.947, 0.663, 13.925], [2.61, 2.232, 12.099], [1.22, 8.806, 6.613], [1.38, 5.019, 11.535], [5.122, 5.361, 10.478], [9.922, 4.499, 5.876], [8.8, 5.603, 5.481], [1.813, 5.718, 7.724], [5.887, 7.891, 8.429], [9.565, 6.316, 13.336], [1.799, 3.621, 12.277], [6.112, 10.068, 12.37], [4.932, 5.23, 7.88], [3.539, 5.602, 5.658], [1.72, 9.64, 10.849], [1.709, 0.961, 12.98], [0.9, 5.006, 5.36], [4.784, 9.596, 10.135], [0.682, 9.276, 9.644], [7.721, 7.904, 10.138], [5.19, 8.064, 17.327], [4.967, 3.49, 5.965], [1.839, 7.519, 5.87], [10.176, 6.992, 14.672], [8.409, 1.913, 5.842], [7.998, 6.759, 7.718], [3.024, 1.074, 8.204], [6.288, 5.297, 22.218], [7.4, 3.547, 21.928], [4.788, 10.378, 19.6], [10.121, 0.044, 21.73], [10.403, 10.37, 15.02], [7.73, 1.798, 23.742], [6.231, 3.436, 17.979], [4.921, 1.794, 23.694], [10.12, 3.54, 21.726], [3.624, 0.044, 23.317], [3.633, 8.576, 19.319], [2.151, 0.043, 21.925], [7.401, 0.049, 21.928], [1.869, 9.268, 18.381], [1.036, 1.794, 22.207], [6.11, 5.195, 20.05], [1.038, 8.794, 22.209], [2.479, 8.795, 23.739], [2.479, 1.797, 23.733], [8.876, 3.544, 23.315], [1.038, 5.293, 22.208], [7.759, 4.821, 18.288], [7.932, 0.93, 16.752], [6.561, 6.308, 15.502], [6.289, 8.798, 22.216], [8.766, 4.923, 16.604], [0.119, 7.011, 19.716], [8.632, 8.105, 16.591], [4.872, 0.047, 21.734], [5.128, 7.143, 19.365], [2.707, 4.837, 17.363], [8.875, 0.046, 23.316], [7.732, 5.295, 23.744], [10.006, 6.431, 16.634], [10.173, 1.795, 23.686], [4.922, 5.296, 23.692], [2.15, 7.044, 21.926], [6.285, 1.797, 22.217], [2.667, 9.145, 16.354], [1.848, 1.929, 15.882], [3.624, 7.043, 23.318], [3.622, 3.544, 23.317], [1.716, 1.803, 18.005], [10.118, 7.043, 21.726], [4.922, 8.794, 23.689], [6.089, 8.84, 20.06], [2.479, 5.294, 23.738], [8.904, 3.607, 19.32], [4.007, 7.514, 14.748], [8.878, 7.044, 23.317], [7.732, 8.8, 23.743], [0.642, 0.184, 17.781], [4.897, 3.593, 19.542], [3.483, 3.05, 18.143], [4.871, 7.044, 21.733], [10.174, 5.292, 23.683], [4.871, 3.544, 21.734], [2.151, 3.546, 21.921], [10.174, 8.789, 23.685], [9.193, 6.316, 18.675], [6.62, 9.065, 15.504], [3.76, 5.595, 18.869], [0.902, 5.207, 20.108], [8.504, 10.032, 15.559], [0.894, 8.805, 20.113], [7.4, 7.048, 21.933], [4.646, 9.54, 16.043], [6.233, 1.877, 16.63], [5.512, 5.127, 13.475], [2.945, 0.494, 18.957], [5.596, 1.766, 20.026], [0.841, 7.525, 17.888], [0.943, 2.135, 19.963], [0.922, 3.779, 17.976], [6.798, 6.638, 18.188], [5.254, 0.262, 17.602], [6.857, 7.611, 16.664], [0.075, 3.631, 19.689], [1.464, 8.727, 13.395], [9.6, 1.773, 11.538], [4.074, 4.922, 15.948], [5.146, 0.842, 15.144], [8.823, 7.479, 12.481], [1.509, 5.949, 16.108], [7.004, 4.29, 13.884], [0.781, 1.325, 14.697], [10.105, 2.522, 14.128], [4.927, 6.019, 14.907], [4.114, 2.175, 12.588], [1.982, 7.715, 15.028], [6.672, 3.193, 15.199], [7.319, 2.907, 12.724], [5.771, 1.268, 13.278], [0.269, 5.699, 12.464], [8.809, 1.952, 13.093]]}, "structure_after_r2SCAN": {"cell_angstrom": [10.5, 10.5, 29.0], "elements": "Si O Si Si Si O O O O Si O O Si O O O O O Si O O Si O O Si Si O Si O Si O O O O Si O O Si O Si O O O Si Si O Si Si Si O Si O O O Si O O O O O O O O Si O O O O O Si O O Hf O Hf O O O O O O Hf O O O Hf Hf O Hf O O Hf Hf Hf O O Hf O Hf O O Hf Hf Hf O Hf O O O Hf O O Hf Hf Hf O O O O O O Hf O O Hf O O O O O O O O O O Hf O O Hf Hf O O O O O O O O Ge Ge O O O O O O Ge Ge O Ge O Sc O O Sc O Ge", "tags": "00001001110001000001110011011001110110111000011011000011100110111100100022121212221221212222211121112112212222112212212112211122222111111211111111111111111111111111111", "positions_angstrom": [[8.664, 9.329, 6.25], [10.185, 8.838, 6.189], [7.684, 6.596, 6.103], [7.259, 2.282, 8.529], [8.914, 8.384, 11.113], [2.057, 10.131, 6.171], [5.978, 1.662, 7.735], [2.722, 5.958, 11.539], [4.829, 7.648, 11.82], [2.791, 2.367, 9.094], [9.453, 3.037, 5.256], [3.985, 9.291, 7.646], [4.941, 5.082, 6.276], [10.267, 0.176, 9.392], [10.035, 4.465, 7.505], [1.264, 8.725, 8.235], [8.048, 9.364, 7.77], [1.68, 3.224, 8.302], [7.469, 8.053, 8.57], [3.609, 9.871, 12.568], [3.591, 7.337, 9.536], [2.015, 9.899, 12.391], [6.226, 5.941, 5.76], [8.746, 0.332, 5.64], [5.248, 4.378, 9.209], [4.075, 6.548, 10.883], [8.416, 2.32, 7.414], [9.117, 0.72, 10.419], [4.133, 3.22, 9.341], [5.539, 1.998, 6.189], [4.389, 0.881, 5.919], [8.473, 5.234, 13.597], [10.277, 8.132, 10.271], [7.797, 1.304, 9.694], [3.386, 0.126, 6.96], [2.3, 1.872, 10.544], [0.734, 4.909, 10.016], [2.026, 5.938, 6.124], [8.776, 9.965, 11.381], [4.879, 9.292, 11.714], [6.735, 3.696, 9.141], [6.88, 1.986, 5.267], [7.811, 8.13, 5.502], [4.512, 8.522, 8.947], [0.859, 4.606, 8.419], [7.907, 0.824, 13.794], [2.575, 2.299, 12.076], [1.22, 8.806, 6.613], [1.36, 5.072, 11.52], [5.117, 5.373, 10.472], [9.922, 4.499, 5.876], [8.8, 5.603, 5.481], [1.813, 5.718, 7.724], [5.887, 7.891, 8.429], [9.544, 6.401, 13.29], [1.758, 3.68, 12.27], [6.06, 10.15, 12.326], [4.932, 5.23, 7.88], [3.539, 5.602, 5.658], [1.727, 9.715, 10.805], [1.692, 1.046, 12.946], [0.9, 5.006, 5.36], [4.738, 9.613, 10.125], [0.682, 9.319, 9.627], [7.726, 7.942, 10.132], [5.125, 8.25, 17.192], [4.967, 3.49, 5.965], [1.839, 7.519, 5.87], [10.157, 7.079, 14.613], [8.409, 1.913, 5.842], [7.998, 6.759, 7.718], [3.024, 1.074, 8.204], [6.259, 5.537, 22.115], [7.37, 3.787, 21.824], [4.739, 10.595, 19.508], [10.092, 0.285, 21.627], [10.323, 10.527, 14.957], [7.701, 2.038, 23.638], [6.187, 3.62, 17.871], [4.892, 2.035, 23.59], [10.091, 3.78, 21.622], [3.594, 0.284, 23.213], [3.605, 8.783, 19.193], [2.122, 0.284, 21.821], [7.372, 0.289, 21.825], [1.826, 9.468, 18.28], [1.007, 2.034, 22.104], [6.088, 5.413, 19.941], [1.009, 9.034, 22.106], [2.45, 9.036, 23.636], [2.45, 2.037, 23.629], [8.846, 3.785, 23.211], [1.009, 5.533, 22.104], [7.694, 5.008, 18.208], [7.825, 1.065, 16.623], [6.442, 6.437, 15.356], [6.26, 9.039, 22.113], [8.683, 5.092, 16.517], [0.029, 7.257, 19.618], [8.538, 8.234, 16.428], [4.843, 0.287, 21.63], [5.106, 7.364, 19.231], [2.678, 4.992, 17.267], [8.846, 0.287, 23.213], [7.703, 5.536, 23.64], [9.937, 6.581, 16.572], [10.144, 2.035, 23.583], [4.893, 5.536, 23.589], [2.121, 7.284, 21.822], [6.256, 2.038, 22.114], [2.622, 9.328, 16.243], [1.807, 2.107, 15.807], [3.595, 7.284, 23.214], [3.592, 3.784, 23.213], [1.658, 1.993, 17.955], [10.089, 7.284, 21.623], [4.893, 9.034, 23.586], [6.047, 9.065, 19.942], [2.45, 5.534, 23.635], [8.869, 3.798, 19.213], [3.872, 7.57, 14.625], [8.849, 7.285, 23.214], [7.703, 9.041, 23.64], [0.59, 0.386, 17.698], [4.867, 3.805, 19.442], [3.443, 3.223, 18.079], [4.842, 7.285, 21.63], [10.144, 5.533, 23.579], [4.842, 3.785, 21.631], [2.122, 3.786, 21.818], [10.145, 9.03, 23.582], [9.114, 6.503, 18.598], [6.527, 9.21, 15.328], [3.754, 5.8, 18.715], [0.844, 5.459, 19.993], [8.405, 10.179, 15.43], [0.879, 9.019, 20.015], [7.371, 7.288, 21.83], [4.582, 9.741, 15.931], [6.154, 2.053, 16.533], [5.44, 5.213, 13.337], [2.887, 0.691, 18.886], [5.564, 1.984, 19.919], [0.716, 7.783, 17.78], [0.901, 2.367, 19.888], [0.875, 3.984, 17.887], [6.732, 6.817, 18.027], [5.171, 0.454, 17.491], [6.759, 7.758, 16.485], [0.032, 3.866, 19.602], [1.327, 8.854, 13.338], [9.613, 1.859, 11.469], [3.995, 4.972, 15.792], [5.096, 1.025, 15.032], [8.795, 7.572, 12.469], [1.473, 6.144, 16.097], [6.95, 4.425, 13.766], [0.722, 1.468, 14.661], [10.075, 2.675, 14.051], [4.819, 6.1, 14.762], [4.09, 2.267, 12.52], [1.898, 7.86, 14.982], [6.637, 3.32, 15.068], [7.309, 3.063, 12.586], [5.77, 1.399, 13.185], [0.248, 5.785, 12.417], [8.788, 2.121, 12.999]]}, "run_times": ["melt and quench of 2 cells with the learned potential PET-MAD, 64 runs (167 atoms): 2,068 to 11,118 s each on 4 vCPUs (AMD EPYC, Intel Xeon).", "r²SCAN relaxation, 128 runs (167 atoms): 99 to 1,210 s each on 16 vCPUs (AMD EPYC, Intel Xeon).", "HSE06 single point, 4 runs (167 atoms): 429 to 736 s each on 16 vCPUs (AMD EPYC)."]}